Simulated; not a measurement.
{"formula": "NbNiB2", "space_group": "Pnma", "property": "Bader charges", "method": {"name": "r²SCAN, with Bader's analysis of the density", "program": "our DFT code", "known_error": "In our tests on over 100 crystals, our DFT code's and VASP's mean charges of an element differed by 0.01 e in the median, and by about 0.3 e at most, in perchlorates, where our DFT code's match a calculation with all the electrons."}, "notes": ["Sites are numbered by element in the order of the structure's list, and are given only where an element's atoms differ by 0.05 e or more.", "A Bader charge is not an oxidation state: in a salt it's usually smaller, and in an alloy it also counts how the atoms share the space.", "Our own script averages the atoms' charges, and gives any maximum of the density on a bond between two like atoms of a non-metal or metalloid to those atoms.", "Electrons between the atoms, as in an electride, count as an atom's unless the density has a maximum there.", "The remaining notes are on the crystal's structure and ground state.", "A crystal with this formula and space group has been made, but this one began from another, predicted structure, and needn't have the same arrangement of atoms."], "caution": "The crystal's structure or ground state is in some doubt; see the notes after the results.", "structure": {"cell": {"a": 5.398, "b": 3.238, "c": 8.796}, "sites": [["Nb", "4c", 0.1309, 0.25, 0.144], ["Ni", "4c", 0.1427, 0.25, 0.4427], ["B", "4c", 0.0301, 0.25, 0.6693], ["B", "4c", 0.2012, 0.25, 0.8363]], "relaxed_in": "r²SCAN", "starting_structure": "a calculated one from the Alexandria database"}, "values": {"mean_charges_e": {"Nb": 1.53, "Ni": -0.26, "B": -0.63}, "charges_of_unlike_sites_e": {"B1": -0.6, "B2": -0.67}, "mean_basin_volumes_Å3": {"Nb": 11.9, "Ni": 10.3, "B": 8.1}}, "ground_state": {"method": "r²SCAN", "program": "our DFT code", "energy_above_hull_meV_per_atom": 11, "magnetic_order": "none"}, "notes_on_the_results": {"notes": ["The remaining notes are on the crystal's structure and ground state.", "The crystal lies 11 meV per atom above another structure of this formula, one from the Materials Project in space group Pnma too but with its atoms arranged differently."]}, "run_times": {"this_property": ["Our DFT code, r²SCAN single point with Bader charges (16 atoms, 616 k-points): 13 s on 16 vCPUs (AMD EPYC)."]}}